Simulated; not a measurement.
{"formula": "Mg2C", "space_group": "Fm-3m", "property": "point defect", "of": {"defect": "Zn on Mg's site"}, "method": {"name": "r²SCAN supercell at one k-point, searched from several starting structures in PBEsol, corrected for its size, and set against HSE06's band edges", "program": "VASP 6.6.1, with our DFT code for the band edges and the permittivity, and pydefect 0.10.1 for the correction", "known_error": "This sort of defect wasn't checked systematically, but donors' levels deeper than 0.1 eV were 0.4 eV from measured ones on average, and anion vacancies' 0.6 eV; formation energies were 0.5 eV off for Schottky and Frenkel pairs, nearly all in halides, and a like calculation of neutral oxygen vacancies was 0.8 eV off."}, "notes": ["Aligned by the mean electrostatic potential, HSE06's valence-band top lies 0.40 eV below r²SCAN's, and its conduction-band bottom 0.11 eV below r²SCAN's, whose gap is 1.11 eV with the supercell's settings. Unless it is said below, a deep level stays put while those edges move, so its depth changes by that edge's shift.", "An electron that might trap itself beside it wasn't sought. Only the nearest neighbours are listed, so longer bonds may be left out.", "The remaining notes are on the crystal's structure and ground state.", "The gap in r²SCAN is typically 20 to 30% too narrow, by our tests."], "caution": "Some of these results are doubtful; see the notes after them.", "values": {"host_band_gap_eV": 1.4, "stable_charges": [0], "transition_levels": [], "formation_energy_with_fermi_level_at_valence_band_top_eV": {"0": 0.79}, "formation_energy_with_fermi_level_in_mid_gap_eV": 0.79, "growth_for_these_energies": {"favours_the_defect": "most", "chemical_potentials_from_elements_at_0_K_eV": {"Zn": -0.25, "Mg": 0.0}, "in_equilibrium_with": ["the phases into which the crystal would decompose, in its place", "elemental Mg", "solid MgZn₂ from the Materials Project"]}}, "structure": {"cell": {"a": 5.422}, "sites": [["Mg", "8c", 0.25, 0.25, 0.25], ["C", "4a", 0, 0, 0]], "relaxed_in": "r²SCAN", "starting_structure": "a calculated one from the Materials Cloud three-dimensional crystals database, as copied in the data set Massive Atomic Diversity"}, "ground_state": {"method": "r²SCAN", "program": "our DFT code", "energy_above_hull_meV_per_atom": 161, "magnetic_order": "none"}, "notes_on_the_results": {"notes": ["Charges from +2 to −2 were calculated, in a supercell of 60 atoms whose images lie 10.1 Å apart. There, at one mean-value k-point, away from Γ, VASP relaxed 15 defect structures with PBEsol, and then, with r²SCAN, the best at each charge that the defect held. A relaxation stops, often at its first step in the second functional, once it is predicted to gain under 4 meV more in the first or 8 meV in the second, and that gain is counted. One that runs out of steps may have up to 50 meV left. The size correction (after Kumagai and Oba) uses a static permittivity of 15.1.", "The defect is neutral at every Fermi level, with no level in the gap.", "At a charge of 0, it has 4 C at 2.33 to 2.37 Å and 6 Mg at 2.64 to 2.66 Å, where Mg had 4 C at 2.35 Å and 6 Mg at 2.71 Å.", "These energies put the crystal 161 meV per atom above its competing phases of other formulas, so it is taken as level with them, which narrows the chemical potentials' range or fixes them.", "No growth is in equilibrium with so unstable a crystal. Its own atoms' chemical potentials are on average 0.16 eV higher than those that are used, and one element's may be many times that, which would shift the formation energies, but not the levels."]}, "run_times": {"this_property": ["Our DFT code, r²SCAN single point (3 atoms, 6×6×6 k-mesh): 4 s on 4 vCPUs (AMD EPYC).", "Our DFT code, HSE06 single point with band energies, 2 runs (3 atoms, 7×7×7 k-mesh): 7 s (bands at 1 k-point) and 10 s (bands at 3 k-points) on 16 vCPUs (AMD EPYC).", "Our DFT code, r²SCAN single point with band energies (3 atoms, 432 k-points, bands at 4 k-points): 4 s on 4 vCPUs (AMD EPYC).", "Our DFT code, r²SCAN DFPT Γ-point phonons, permittivity and Born charges with their ground state (3 atoms, 7×7×7 k-mesh, further k-points of its own for the field's response): 9 s on 4 vCPUs (AMD EPYC).", "pydefect, finite-size charge corrections, 13 runs: 2 s each on 4 vCPUs (Intel Xeon), summing to 26 s.", "Its runs, timed or not, include those on the perfect crystal, and any on an element, but not those behind its hull of competing phases."]}}